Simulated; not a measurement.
{"material": "monolayer ZrS₂ on 1T-TaS₂", "family": "contacts to monolayer semiconductors", "design": {"channel": "ZrS2", "contact": "1T-TaS2", "face": null}, "system": "monolayer ZrS₂ on 1T-TaS₂", "channel": "ZrS₂", "contact": "1T-TaS₂", "contact_structure": "1T", "contact_face": "(0001)", "method": "One unstrained sheet on a slab of the contact, relaxed in r²SCAN+rVV10 by our DFT code, with 0.1 eV of Gaussian smearing, from a structure that the learned potential PET-MAD had chosen and relaxed. The free sheet's HSE06 band edges, with spin–orbit shifts from r²SCAN in VASP, are placed by the electrostatic potential at the sheet's innermost atoms. The values are the cells' weighted mean.", "check_against_measurements": {"summary": "Against published spectra of 18 monolayers on clean conductors (such as those of Bruix et al.), hole barriers were 0.20 eV off (root mean square, and 0.64 at worst), and the change from one channel to another 0.13 eV off, while three monolayer transistors' electron barriers (Xing et al. and Liu et al.) were 0.16 to 0.63 eV under the calculated ones. The change from one contact to another is much less sure: in those spectra it was 0.23 eV off, no better than predicting no change (0.20), and in devices, mostly of thicker flakes that were calculated as one sheet, it was 0.34 eV off against 0.42, a gain that rests on one laboratory's series, with only 5 of 14 large calculated changes measured at half their size or more. One more measured contact gave no result, as its relaxation didn't settle. A later comparison, with one spectrum each of MoSSe, WSSe, PtTe₂, phosphorene, arsenene and PbI₂ (such as that of Sakano et al.), was worse: their hole barriers were 0.38 eV off (0.73 for phosphorene), and a change of channel 0.41 eV, against 0.73 for predicting none. Beyond those, only the dichalcogenides of Mo and W, PtSe₂, InSe and GaSe were compared. The other properties, the metallic compounds and most of the other contacts weren't.", "properties": {"electron barrier": {"bar": "missed, with an error of 0.23 eV in a change of contact in spectra, against 0.20 for predicting no change, though it met the bar in devices and, over all the spectra, for a change of channel", "least_change_taken_as_resolved": "0.45 eV"}, "hole barrier": {"bar": "missed, with an error of 0.23 eV in a change of contact in spectra, against 0.20 for predicting no change, though it met the bar in devices and, over all the spectra, for a change of channel", "least_change_taken_as_resolved": "0.45 eV"}}, "failed": {"a barrier's change between two contacts, against spectra": "an error in a change of 0.23 eV, against a bar of 0.40 and 0.20 for predicting no change, though it beat that against devices"}}, "limits": "This is an ideal, clean and static contact to an undoped sheet, unlike a metal that is evaporated straight onto one. The free sheet's edges are moved rigidly, which leaves out the contact's screening of the gap and the mixing of their states. Barriers read from transistors can be far lower. Only pure Fe, Co and Ni have spin, and no charge density wave is looked for, though a contact's free top layer can relax into one. The sheet can shift one thin slab's work function by up to about 0.3 eV.", "definitions": "The electron barrier is the sheet's conduction edge less the Fermi level, and the hole barrier the Fermi level less its valence edge. The spacing is between the two facing planes of atoms. The work of separation parts the two without letting either relax.", "free_sheet": {"structure": "1T", "lattice_A": [3.678, 3.678], "ionisation_energy_eV": 7.059, "electron_affinity_eV": 5.073}, "values": {"electron_barrier_eV": 0.316, "hole_barrier_eV": 1.67, "work_function_of_slab_underside_eV": 5.191, "vacuum_level_change_on_adding_sheet_eV": 0.185, "rigid_work_of_separation_J_per_m2": 0.259, "spacing_between_outer_planes_A": 3.233}, "cells": [{"contact_thickness": "2 layers", "contact_strains": [0.0029, 0.0029], "area_A2": 187.46, "weight": 1, "values": {"electron_barrier_eV": 0.316, "hole_barrier_eV": 1.67, "work_function_of_slab_underside_eV": 5.191, "vacuum_level_change_on_adding_sheet_eV": 0.185, "rigid_work_of_separation_J_per_m2": 0.259, "spacing_between_outer_planes_A": 3.233}, "largest_force_eV_per_A": 0.024, "structure_from_learned_potential": {"cell_A": [[14.712, 0.0, 0.0], [-7.356, 12.741, 0.0], [0.0, 0.0, 29.405]], "symbols": ["Zr", "S", "S", "Zr", "S", "S", "Zr", "S", "S", "Zr", "S", "S", "Zr", "S", "S", "Zr", "S", "S", "Zr", "S", "S", "Zr", "S", "S", "Zr", "S", "S", "Zr", "S", "S", "Zr", "S", "S", "Zr", "S", "S", "Zr", "S", "S", "Zr", "S", "S", "Zr", "S", "S", "Zr", "S", "S", "S", "S", "S", "S", "S", "S", "S", "S", "S", "S", "S", "S", "S", "S", "S", "S", "S", "S", "S", "Ta", "Ta", "Ta", "Ta", "Ta", "Ta", "Ta", "Ta", "Ta", "Ta", "Ta", "Ta", "Ta", "Ta", "Ta", "Ta", "Ta", "Ta", "Ta", "S", "S", "S", "S", "S", "S", "S", "S", "S", "S", "S", "S", "S", "S", "S", "S", "S", "S", "S", "S", "S", "S", "S", "S", "S", "S", "S", "S", "S", "S", "S", "S", "S", "S", "S", "S", "S", "S", "Ta", "Ta", "Ta", "Ta", "Ta", "Ta", "Ta", "Ta", "Ta", "Ta", "Ta", "Ta", "Ta", "Ta", "Ta", "Ta", "Ta", "Ta", "Ta", "S", "S", "S", "S", "S", "S", "S", "S", "S", "S", "S", "S", "S", "S", "S", "S", "S", "S", "S"], "positions_A": [[5.313, 8.268, 20.966], [5.317, 10.4, 22.396], [7.144, 9.335, 19.518], [3.478, 11.456, 20.962], [3.477, 13.591, 22.385], [5.317, 12.514, 19.504], [1.637, 14.645, 20.947], [1.634, 16.772, 22.376], [3.476, 15.704, 19.494], [-0.202, 17.825, 20.933], [-0.198, 19.945, 22.383], [1.646, 18.897, 19.5], [8.992, 8.27, 20.951], [8.989, 10.394, 22.394], [10.834, 9.344, 19.51], [7.154, 11.457, 20.959], [7.148, 13.584, 22.391], [9.0, 12.523, 19.52], [5.313, 14.64, 20.945], [5.31, 16.767, 22.382], [7.164, 15.698, 19.518], [3.475, 17.825, 20.944], [3.474, 19.95, 22.384], [5.315, 18.891, 19.502], [12.668, 8.269, 20.956], [12.671, 10.393, 22.399], [14.523, 9.334, 19.525], [10.831, 11.455, 20.971], [10.84, 13.587, 22.396], [12.67, 12.507, 19.516], [8.994, 14.64, 20.971], [8.992, 16.772, 22.394], [10.831, 15.71, 19.514], [7.151, 17.826, 20.954], [7.145, 19.949, 22.398], [8.991, 18.902, 19.522], [16.349, 8.27, 20.982], [16.353, 10.404, 22.404], [18.187, 9.331, 19.521], [14.509, 11.455, 20.969], [14.511, 13.592, 22.387], [16.35, 12.518, 19.526], [12.673, 14.64, 20.947], [12.681, 16.768, 22.382], [14.508, 15.701, 19.492], [10.833, 17.825, 20.963], [10.837, 19.95, 22.404], [12.664, 18.891, 19.506], [-4.256, 11.429, 16.288], [-3.816, 8.05, 16.178], [-1.176, 10.01, 16.24], [1.512, 12.011, 16.24], [-0.714, 6.698, 16.266], [1.934, 8.711, 16.302], [4.616, 10.756, 16.237], [-0.342, 3.368, 16.172], [2.37, 5.373, 16.23], [5.014, 7.43, 16.259], [7.718, 9.418, 16.177], [0.031, -0.025, 16.293], [2.674, 1.986, 16.284], [5.379, 4.059, 16.18], [8.116, 6.077, 16.135], [5.802, 0.629, 16.18], [8.492, 2.648, 16.134], [11.274, 4.678, 16.143], [11.598, 1.283, 16.179], [-3.124, 10.006, 14.718], [-2.492, 6.507, 14.684], [0.088, 8.473, 14.705], [2.649, 10.418, 14.701], [0.534, 5.263, 14.686], [3.067, 7.247, 14.707], [5.639, 9.239, 14.688], [0.8, 1.685, 14.694], [3.326, 3.682, 14.717], [6.06, 5.977, 14.682], [8.992, 8.026, 14.74], [-6.134, 11.246, 14.695], [3.772, 0.456, 14.7], [6.377, 2.433, 14.744], [9.297, 4.481, 14.728], [-0.382, 11.647, 14.688], [9.602, 0.913, 14.677], [12.525, 2.955, 14.743], [5.593, 12.449, 14.72], [-2.318, 11.657, 13.167], [-1.926, 8.3, 13.22], [0.771, 10.245, 13.115], [3.51, 12.265, 13.221], [1.2, 6.951, 13.112], [3.848, 8.957, 13.111], [6.61, 10.928, 13.167], [1.509, 3.564, 13.166], [4.226, 5.574, 13.226], [6.987, 7.644, 13.242], [-5.002, 9.648, 13.143], [1.94, 0.221, 13.097], [4.6, 2.24, 13.157], [7.323, 4.258, 13.29], [10.099, 6.281, 13.286], [7.692, 0.878, 13.241], [10.46, 2.866, 13.293], [-1.514, 4.879, 13.239], [13.566, 1.519, 13.146], [-4.259, 11.4, 10.018], [-3.872, 8.047, 10.018], [-1.162, 10.059, 10.018], [1.549, 12.071, 10.018], [-0.774, 6.706, 10.018], [1.936, 8.718, 10.018], [4.646, 10.73, 10.018], [-0.387, 3.353, 10.018], [2.323, 5.365, 10.018], [5.033, 7.377, 10.018], [7.743, 9.388, 10.018], [0.0, 0.0, 10.018], [2.71, 2.012, 10.018], [5.42, 4.024, 10.018], [8.131, 6.035, 10.018], [5.808, 0.671, 10.018], [8.518, 2.682, 10.018], [11.228, 4.694, 10.018], [11.615, 1.341, 10.018], [-3.097, 9.836, 8.514], [-2.71, 6.482, 8.514], [0.0, 8.494, 8.514], [2.71, 10.506, 8.514], [0.387, 5.141, 8.514], [3.097, 7.153, 8.514], [5.808, 9.165, 8.514], [0.774, 1.788, 8.514], [3.484, 3.8, 8.514], [6.195, 5.812, 8.514], [8.905, 7.824, 8.514], [-6.195, 11.177, 8.514], [3.872, 0.447, 8.514], [6.582, 2.459, 8.514], [9.292, 4.471, 8.514], [-0.387, 11.847, 8.514], [9.679, 1.118, 8.514], [12.39, 3.13, 8.514], [5.42, 12.518, 8.514], [-2.323, 11.624, 7.0], [-1.936, 8.271, 7.0], [0.774, 10.282, 7.0], [3.484, 12.294, 7.0], [1.162, 6.93, 7.0], [3.872, 8.941, 7.0], [6.582, 10.953, 7.0], [1.549, 3.576, 7.0], [4.259, 5.588, 7.0], [6.969, 7.6, 7.0], [-5.033, 9.612, 7.0], [1.936, 0.224, 7.0], [4.646, 2.235, 7.0], [7.356, 4.247, 7.0], [10.066, 6.259, 7.0], [7.743, 0.894, 7.0], [10.454, 2.906, 7.0], [-1.549, 4.918, 7.0], [13.551, 1.565, 7.0]]}, "structure_after_dft": {"cell_A": [[14.712, 0.0, 0.0], [-7.356, 12.741, 0.0], [0.0, 0.0, 29.405]], "symbols": ["Zr", "S", "S", "Zr", "S", "S", "Zr", "S", "S", "Zr", "S", "S", "Zr", "S", "S", "Zr", "S", "S", "Zr", "S", "S", "Zr", "S", "S", "Zr", "S", "S", "Zr", "S", "S", "Zr", "S", "S", "Zr", "S", "S", "Zr", "S", "S", "Zr", "S", "S", "Zr", "S", "S", "Zr", "S", "S", "S", "S", "S", "S", "S", "S", "S", "S", "S", "S", "S", "S", "S", "S", "S", "S", "S", "S", "S", "Ta", "Ta", "Ta", "Ta", "Ta", "Ta", "Ta", "Ta", "Ta", "Ta", "Ta", "Ta", "Ta", "Ta", "Ta", "Ta", "Ta", "Ta", "Ta", "S", "S", "S", "S", "S", "S", "S", "S", "S", "S", "S", "S", "S", "S", "S", "S", "S", "S", "S", "S", "S", "S", "S", "S", "S", "S", "S", "S", "S", "S", "S", "S", "S", "S", "S", "S", "S", "S", "Ta", "Ta", "Ta", "Ta", "Ta", "Ta", "Ta", "Ta", "Ta", "Ta", "Ta", "Ta", "Ta", "Ta", "Ta", "Ta", "Ta", "Ta", "Ta", "S", "S", "S", "S", "S", "S", "S", "S", "S", "S", "S", "S", "S", "S", "S", "S", "S", "S", "S"], "positions_A": [[5.324, 8.279, 20.849], [5.325, 10.405, 22.286], [7.154, 9.343, 19.406], [3.488, 11.463, 20.844], [3.487, 13.596, 22.273], [5.326, 12.521, 19.389], [1.647, 14.652, 20.828], [1.647, 16.776, 22.261], [3.485, 15.707, 19.374], [-0.194, 17.834, 20.817], [-0.188, 19.949, 22.271], [1.651, 18.904, 19.381], [9.004, 8.278, 20.832], [9.001, 10.397, 22.281], [10.84, 9.351, 19.39], [7.164, 11.467, 20.843], [7.156, 13.588, 22.281], [9.005, 12.53, 19.405], [5.323, 14.649, 20.827], [5.317, 16.775, 22.265], [7.173, 15.704, 19.404], [3.485, 17.834, 20.819], [3.488, 19.955, 22.264], [5.326, 18.896, 19.38], [12.68, 8.279, 20.823], [12.682, 10.394, 22.28], [14.53, 9.341, 19.397], [10.841, 11.464, 20.853], [10.847, 13.591, 22.285], [12.676, 12.516, 19.402], [9.004, 14.648, 20.853], [9.0, 16.779, 22.281], [10.841, 15.717, 19.401], [7.163, 17.837, 20.834], [7.154, 19.957, 22.276], [8.999, 18.905, 19.4], [16.359, 8.279, 20.85], [16.36, 10.404, 22.285], [18.202, 9.341, 19.403], [14.519, 11.463, 20.845], [14.521, 13.595, 22.273], [16.36, 12.525, 19.407], [12.681, 14.651, 20.833], [12.689, 16.775, 22.272], [14.513, 15.708, 19.378], [10.842, 17.835, 20.842], [10.843, 19.956, 22.286], [12.675, 18.896, 19.391], [-4.283, 11.418, 16.264], [-3.856, 8.052, 16.122], [-1.184, 10.012, 16.162], [1.511, 12.008, 16.162], [-0.712, 6.704, 16.184], [1.927, 8.713, 16.324], [4.613, 10.759, 16.174], [-0.328, 3.354, 16.107], [2.372, 5.367, 16.16], [5.0, 7.432, 16.181], [7.715, 9.442, 16.115], [0.025, 0.008, 16.26], [2.696, 1.969, 16.252], [5.393, 4.03, 16.13], [8.096, 6.071, 16.067], [5.779, 0.618, 16.117], [8.499, 2.639, 16.072], [11.269, 4.694, 16.081], [11.611, 1.31, 16.128], [-3.155, 10.013, 14.67], [-2.518, 6.573, 14.616], [0.157, 8.508, 14.657], [2.651, 10.35, 14.659], [0.516, 5.225, 14.622], [2.997, 7.282, 14.66], [5.677, 9.235, 14.626], [0.864, 1.686, 14.632], [3.348, 3.656, 14.668], [6.009, 5.928, 14.614], [8.939, 8.016, 14.661], [-6.159, 11.305, 14.639], [3.743, 0.404, 14.637], [6.395, 2.4, 14.664], [9.293, 4.474, 14.682], [-0.398, 11.692, 14.619], [9.661, 0.901, 14.609], [12.53, 2.992, 14.667], [5.599, 12.463, 14.672], [-2.33, 11.662, 13.096], [-1.904, 8.335, 13.171], [0.783, 10.268, 13.054], [3.525, 12.224, 13.169], [1.166, 6.943, 13.049], [3.86, 8.935, 13.052], [6.62, 10.928, 13.104], [1.507, 3.551, 13.101], [4.175, 5.581, 13.17], [6.965, 7.612, 13.17], [-5.022, 9.659, 13.097], [1.935, 0.22, 13.0], [4.595, 2.22, 13.101], [7.321, 4.25, 13.226], [10.086, 6.281, 13.223], [7.724, 0.884, 13.168], [10.463, 2.874, 13.224], [-1.538, 4.905, 13.173], [13.578, 1.522, 13.101], [-4.259, 11.4, 10.187], [-3.872, 8.047, 10.187], [-1.162, 10.059, 10.187], [1.549, 12.071, 10.187], [-0.774, 6.706, 10.187], [1.936, 8.718, 10.187], [4.646, 10.73, 10.187], [-0.387, 3.353, 10.187], [2.323, 5.365, 10.187], [5.033, 7.377, 10.187], [7.743, 9.388, 10.187], [0.0, 0.0, 10.187], [2.71, 2.012, 10.187], [5.42, 4.024, 10.187], [8.131, 6.035, 10.187], [5.808, 0.671, 10.187], [8.518, 2.682, 10.187], [11.228, 4.694, 10.187], [11.615, 1.341, 10.187], [-3.097, 9.836, 8.674], [-2.71, 6.482, 8.674], [0.0, 8.494, 8.674], [2.71, 10.506, 8.674], [0.387, 5.141, 8.674], [3.097, 7.153, 8.674], [5.808, 9.165, 8.674], [0.774, 1.788, 8.674], [3.484, 3.8, 8.674], [6.195, 5.812, 8.674], [8.905, 7.824, 8.674], [-6.195, 11.177, 8.674], [3.872, 0.447, 8.674], [6.582, 2.459, 8.674], [9.292, 4.471, 8.674], [-0.387, 11.847, 8.674], [9.679, 1.118, 8.674], [12.39, 3.13, 8.674], [5.42, 12.518, 8.674], [-2.323, 11.624, 7.157], [-1.936, 8.271, 7.157], [0.774, 10.282, 7.157], [3.484, 12.294, 7.157], [1.162, 6.93, 7.157], [3.872, 8.941, 7.157], [6.582, 10.953, 7.157], [1.549, 3.576, 7.157], [4.259, 5.588, 7.157], [6.969, 7.6, 7.157], [-5.033, 9.612, 7.157], [1.936, 0.224, 7.157], [4.646, 2.235, 7.157], [7.356, 4.247, 7.157], [10.066, 6.259, 7.157], [7.743, 0.894, 7.157], [10.454, 2.906, 7.157], [-1.549, 4.918, 7.157], [13.551, 1.565, 7.157]]}}], "notes_on_the_results": {"notes": ["the contact's top layer has distorted, by up to 0.22 Å, as in a charge density wave that fits this cell or by the sheet's pull, while the slab's bottom was held flat, so the barriers and the step in the vacuum level include any change that this makes in the contact"]}, "run_times": ["starting structure from the learned potential PET-MAD (162 atoms): 142 s on 16 vCPUs (AMD EPYC).", "r²SCAN+rVV10 relaxation in our DFT code (162 atoms): 1,075 s on 60 vCPUs (Intel Xeon).", "r²SCAN+rVV10 single point in our DFT code (162 atoms): 149 s on 60 vCPUs (Intel Xeon).", "r²SCAN+rVV10 single points on the whole and its two parts in our DFT code (162 atoms): 432 s on 60 vCPUs (AMD EPYC)."]}